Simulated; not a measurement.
{"material": "P-3m1 PtSe₂(0001) on P4/mmm MnPt(110)", "family": "joints between two conductors", "design": {"substrate": "MnPt", "film": "PtSe2", "fit": 1}, "method": "One abrupt interface between two stoichiometric slabs in vacuum, at 0 K, with the film strained to the substrate. Indices are on the axes of each space group's standard setting. Each crystal was relaxed beforehand in r²SCAN+rVV10 in VASP. The learned potential PET-MAD ranked its faces and endings, and with D3 chose the arrangement, and but for magnetic metals and some other magnets set the film's thinning and inner displacements and each slab's far face, which DFT holds as they are. r²SCAN+rVV10 in our DFT code (PAW, 480 eV, dipole correction) relaxed up to 6 Å on each side of the interface, and the same atoms of each slab alone, for up to three pairs of endings. The values are those of the pair with the highest work of separation less the cost of its two cuts, which is the potential's less what the bare slabs gain in DFT.", "check_against_measurements": {"summary": "The works were compared with published values for 30 pairs. The 6 pairs of solid elements, whose values rest on estimated surface energies, were 0.27 J/m² off (root mean square), but the 24 of a metal on a carbide, nitride or boride, mostly measured as liquid drops and then raised by 28% (the median by which the solid metals' calculated surface energies exceed their liquids' measured surface tensions), were 1.3 J/m² too high on average, and their differences hardly beat predicting none (1.15 against 1.26 J/m²). The work functions of 41 faces, nearly all of elements, were 0.31 eV off, and 0.11 eV too low on average. Works between other compounds, and the distance, are unchecked. About a fifth of the library was added after this comparison: most of its magnets, ordered alloys and semimetals, every crystal of over 24 atoms, and those with Pr, Nd or a noble gas.", "properties": {"work of separation": {"bar": "missed, with an error in a change of 1.18 J/m², against a bar of 0.45 and 1.44 for predicting no change", "least_change_taken_as_resolved": "1.45 J/m²"}, "contact potential": {"bar": "missed, with an error in a change of 0.41 eV, against a bar of 0.30 and 0.82 for predicting no change", "least_change_taken_as_resolved": "0.45 eV"}}}, "warnings": ["r²SCAN often makes a magnetic metal's moments too large, as it may MnPt's.", "Nothing tests how far the two crystals would react in time, or whether this interface could be grown. Other faces, endings or oxygen contents can give very different values."], "caution": "Some of these results are doubtful; see the notes after them.", "substrate": {"formula": "MnPt", "space_group": "P4/mmm", "lattice_lengths_A": [2.826, 2.826, 3.649], "face": "(110)", "cells_in_the_ending": 1, "outer_planes_before_relaxing": "MnPt, MnPt at 2.0 Å", "on_the_relaxed_bare_face": "each element's outermost atom lies at a depth of 0.0 Å for Mn and 0.2 Å for Pt", "bare_work_function_eV": 4.56}, "film": {"formula": "PtSe2", "space_group": "P-3m1", "lattice_lengths_A": [3.73, 3.73, 5.346], "face": "(0001)", "cells_in_the_ending": 1, "outer_planes_before_relaxing": "Se, Pt at 1.3 Å, Se at 2.6 Å", "on_the_relaxed_bare_face": "each element's outermost atom lies at a depth of 0.0 Å for Se and 1.3 Å for Pt", "note": "The lattice lengths are the unstrained crystal's, and the bare levels the strained film's.", "bare_work_function_eV": 4.95}, "fit": "6 cells of PtSe₂(0001) on 5 of MnPt(110), with [11-20] along [001], in 72.9 Å² and 114 atoms; the film is strained by +3.1% and −2.2% in the plane and −0.4% along its normal", "values": {"work_of_separation_J_per_m2": 1.48, "shortest_distance_across_A": 2.44, "contact_potential_eV": 0.39}, "standard_errors": {"contact_potential_eV": 0.13}, "definitions": {"work_of_separation_J_per_m2": "The energy to part the interface into two relaxed slabs, with the film still strained.", "shortest_distance_across_A": "The shortest distance between an atom of the substrate and one of the film.", "contact_potential_eV": "The film's work function less the substrate's, on the bare faces that join.", "standard_errors": "Rough allowances for tied endings, a field in a slab, charge in r²SCAN's bands or a semimetal's gap on the k-mesh. They aren't statistical, and leave out the method's own error."}, "search": ["the learned potential PET-MAD, with D3's dispersion, relaxed 32 placings, and has a work of separation of 1.91 J/m² for this one", "MnPt ends, before relaxing and in one cell of its face, in MnPt, MnPt at 2.0 Å", "PtSe₂ ends, before relaxing and in one cell of its face, in Se, Pt at 1.3 Å, Se at 2.6 Å", "MnPt's (110) is (100) on the fcc-like axes that are often used for it", "the potential has no spin, and was given V in place of Mn", "in the search, magnetic MnPt kept its bulk's structure throughout"], "other_endings": [], "bonding": "shortest distance across 2.44 Å (Se–Pt, the film's atom first); contacts within 1.17 times their covalent radii and 0.7 Å of both atoms' shortest: Se–Pt 6.9 per nm² at 2.44–2.61 Å, Se–Mn 6.9 per nm² at 2.51–2.73 Å", "magnetism": ["bulk MnPt is antiferromagnetic, with 4.0 µB on Mn, which came lowest from 6 collinear starts in VASP's r²SCAN before it was relaxed, by 72 meV for each magnetic atom; longer and non-collinear orders weren't tried, and the real crystal's may differ", "in our DFT code's spheres, which differ from VASP's, its magnetic atoms nearest the interface have 4.0 to 4.2 µB on Mn, against 4.3 µB on Mn at the bare face; inside the slab they have 4.0 µB on Mn", "MnPt's cells are counted as magnetic ones, and its slab's moments needn't cancel", "with spins started as in the bulk, the joined cell has −0.6 µB, and its parts −0.1"], "moments_of_the_structures_atoms_bohr_magnetons": [-0.04, -4.24, 4.04, -0.02, -0.0, -4.01, 4.0, -0.01, 0.01, -3.96, 4.18, 0.07, -0.04, -4.23, 4.04, -0.02, -0.0, -4.02, 3.99, -0.01, 0.01, -3.96, 4.15, 0.05, -0.04, -4.23, 4.04, -0.02, -0.0, -4.03, 4.01, -0.0, -0.0, -3.98, 4.13, 0.04, -0.04, -4.23, 4.04, -0.02, -0.0, -4.03, 4.03, -0.0, 0.01, -3.98, 4.0, 0.05, -0.04, -4.24, 4.04, -0.02, -0.0, -4.02, 4.02, -0.01, 0.01, -3.96, 4.19, 0.06, -0.0, -0.0, 0.0, -0.0, -0.0, -0.0, 0.03, 0.02, -0.01, -0.0, -0.0, 0.0, -0.0, 0.0, 0.0, 0.02, 0.03, 0.0, -0.0, -0.0, 0.0, -0.0, -0.0, 0.0, -0.02, -0.04, -0.0, -0.0, -0.0, 0.0, -0.0, -0.02, 0.0, -0.04, -0.1, 0.02, -0.0, -0.0, 0.0, -0.0, -0.01, 0.0, -0.04, -0.04, 0.01, -0.0, -0.0, 0.0, -0.0, -0.0, 0.0, -0.01, -0.1, -0.0], "structure": {"cell_A": [[3.649, 0.0, 0.0], [0.0, 19.98, 0.0], [0.0, 0.0, 38.4]], "symbols": "Pt Mn Mn Pt Pt Mn Mn Pt Pt Mn Mn Pt Pt Mn Mn Pt Pt Mn Mn Pt Pt Mn Mn Pt Pt Mn Mn Pt Pt Mn Mn Pt Pt Mn Mn Pt Pt Mn Mn Pt Pt Mn Mn Pt Pt Mn Mn Pt Pt Mn Mn Pt Pt Mn Mn Pt Pt Mn Mn Pt Se Pt Se Se Pt Se Se Pt Se Se Pt Se Se Pt Se Se Pt Se Se Pt Se Se Pt Se Se Pt Se Se Pt Se Se Pt Se Se Pt Se Se Pt Se Se Pt Se Se Pt Se Se Pt Se Se Pt Se Se Pt Se", "substrate_atoms": 60, "positions_from_the_learned_potential_A": [[1.82, 0.0, 6.58], [0.0, 2.0, 6.58], [0.0, 0.0, 8.58], [1.82, 2.0, 8.58], [1.82, 0.0, 10.58], [0.0, 2.0, 10.58], [0.0, 0.0, 12.58], [1.82, 2.0, 12.58], [1.82, 0.0, 14.58], [0.0, 2.0, 14.58], [0.0, 0.0, 16.57], [1.82, 2.0, 16.57], [1.82, 4.0, 6.58], [0.0, 5.99, 6.58], [0.0, 4.0, 8.58], [1.82, 5.99, 8.58], [1.82, 4.0, 10.58], [0.0, 5.99, 10.58], [0.0, 4.0, 12.58], [1.82, 5.99, 12.58], [1.82, 4.0, 14.58], [0.0, 5.99, 14.58], [0.0, 4.0, 16.57], [1.82, 5.99, 16.57], [1.82, 7.99, 6.58], [0.0, 9.99, 6.58], [0.0, 7.99, 8.58], [1.82, 9.99, 8.58], [1.82, 7.99, 10.58], [0.0, 9.99, 10.58], [0.0, 7.99, 12.58], [1.82, 9.99, 12.58], [1.82, 7.99, 14.58], [0.0, 9.99, 14.58], [0.0, 7.99, 16.57], [1.82, 9.99, 16.57], [1.82, 11.99, 6.58], [0.0, 13.99, 6.58], [0.0, 11.99, 8.58], [1.82, 13.99, 8.58], [1.82, 11.99, 10.58], [0.0, 13.99, 10.58], [0.0, 11.99, 12.58], [1.82, 13.99, 12.58], [1.82, 11.99, 14.58], [0.0, 13.99, 14.58], [0.0, 11.99, 16.57], [1.82, 13.99, 16.57], [1.82, 15.98, 6.58], [0.0, 17.98, 6.58], [0.0, 15.98, 8.58], [1.82, 17.98, 8.58], [1.82, 15.98, 10.58], [0.0, 17.98, 10.58], [0.0, 15.98, 12.58], [1.82, 17.98, 12.58], [1.82, 15.98, 14.58], [0.0, 17.98, 14.58], [0.0, 15.98, 16.57], [1.82, 17.98, 16.57], [1.2, 12.61, 31.82], [3.02, 13.76, 30.52], [3.02, 11.57, 29.24], [1.2, 12.8, 26.55], [3.02, 13.94, 25.25], [3.02, 11.74, 23.96], [1.22, 12.95, 21.47], [3.03, 14.1, 20.15], [3.07, 11.95, 18.9], [3.02, 9.28, 31.82], [1.2, 10.43, 30.52], [1.2, 8.24, 29.24], [3.02, 9.47, 26.55], [1.2, 10.6, 25.25], [1.2, 8.41, 23.96], [3.06, 9.54, 21.36], [1.22, 10.75, 20.14], [1.28, 8.65, 18.64], [1.2, 5.95, 31.82], [3.02, 7.1, 30.52], [3.02, 4.91, 29.24], [1.2, 6.14, 26.55], [3.02, 7.28, 25.25], [3.02, 5.08, 23.96], [1.15, 6.3, 21.33], [3.04, 7.41, 19.98], [2.93, 5.14, 18.71], [3.02, 2.62, 31.82], [1.2, 3.77, 30.52], [1.2, 1.58, 29.24], [3.02, 2.81, 26.55], [1.2, 3.95, 25.25], [1.2, 1.75, 23.96], [3.05, 2.98, 21.52], [1.19, 4.09, 20.17], [1.22, 1.91, 18.93], [1.2, 19.27, 31.82], [3.02, 0.44, 30.52], [3.02, 18.23, 29.24], [1.2, 19.46, 26.55], [3.02, 0.62, 25.25], [3.02, 18.4, 23.96], [1.19, 19.59, 21.45], [3.02, 0.77, 20.21], [3.07, 18.65, 18.71], [3.02, 15.94, 31.82], [1.2, 17.09, 30.52], [1.2, 14.9, 29.24], [3.02, 16.13, 26.55], [1.2, 17.26, 25.25], [1.2, 15.07, 23.96], [3.04, 16.31, 21.36], [1.22, 17.46, 20.06], [1.11, 15.22, 18.71]], "relaxed_positions_A": [[1.82, 0.0, 6.58], [0.0, 2.0, 6.58], [0.0, 0.0, 8.58], [1.82, 2.0, 8.58], [1.82, 0.0, 10.58], [0.0, 2.0, 10.58], [0.0, 0.0, 12.57], [1.82, 2.0, 12.55], [1.83, 0.02, 14.55], [-0.02, 2.0, 14.57], [0.01, 0.04, 16.63], [1.8, 2.01, 16.51], [1.82, 4.0, 6.58], [0.0, 5.99, 6.58], [0.0, 4.0, 8.58], [1.82, 5.99, 8.58], [1.82, 4.0, 10.58], [0.0, 5.99, 10.58], [-0.0, 3.99, 12.57], [1.83, 5.99, 12.56], [1.82, 3.98, 14.54], [0.01, 5.98, 14.57], [0.0, 4.0, 16.61], [1.83, 5.99, 16.48], [1.82, 7.99, 6.58], [0.0, 9.99, 6.58], [0.0, 7.99, 8.58], [1.82, 9.99, 8.58], [1.82, 7.99, 10.58], [0.0, 9.99, 10.58], [0.0, 7.99, 12.58], [1.82, 9.99, 12.58], [1.82, 7.97, 14.56], [-0.0, 9.98, 14.6], [-0.01, 7.95, 16.65], [1.83, 9.97, 16.5], [1.82, 11.99, 6.58], [0.0, 13.99, 6.58], [0.0, 11.99, 8.58], [1.82, 13.99, 8.58], [1.82, 11.99, 10.58], [0.0, 13.99, 10.58], [-0.01, 11.99, 12.59], [1.82, 13.99, 12.59], [1.81, 11.99, 14.6], [-0.03, 13.99, 14.61], [-0.03, 11.97, 16.64], [1.76, 13.97, 16.55], [1.82, 15.98, 6.58], [0.0, 17.98, 6.58], [0.0, 15.98, 8.58], [1.82, 17.98, 8.58], [1.82, 15.98, 10.58], [0.0, 17.98, 10.58], [0.0, 15.98, 12.59], [1.83, 17.98, 12.57], [1.83, 16.0, 14.58], [0.03, 18.0, 14.59], [0.01, 16.0, 16.63], [1.9, 18.01, 16.51], [1.22, 12.62, 31.93], [3.04, 13.76, 30.63], [3.04, 11.57, 29.35], [1.22, 12.8, 26.66], [3.04, 13.94, 25.37], [3.04, 11.74, 24.07], [1.23, 12.96, 21.68], [3.07, 14.06, 20.35], [3.08, 11.91, 19.09], [3.04, 9.29, 31.93], [1.22, 10.43, 30.63], [1.22, 8.24, 29.35], [3.04, 9.47, 26.66], [1.22, 10.61, 25.37], [1.22, 8.41, 24.07], [3.08, 9.57, 21.56], [1.24, 10.77, 20.36], [1.32, 8.78, 18.77], [1.22, 5.96, 31.93], [3.04, 7.1, 30.63], [3.04, 4.91, 29.35], [1.22, 6.14, 26.66], [3.04, 7.28, 25.37], [3.04, 5.08, 24.07], [1.15, 6.34, 21.42], [3.03, 7.48, 20.14], [2.87, 5.33, 18.75], [3.04, 2.63, 31.93], [1.22, 3.77, 30.63], [1.22, 1.58, 29.35], [3.04, 2.81, 26.66], [1.22, 3.95, 25.37], [1.22, 1.75, 24.07], [3.07, 2.99, 21.48], [1.19, 4.14, 20.19], [1.26, 1.96, 18.89], [1.22, 19.28, 31.93], [3.04, 0.44, 30.63], [3.04, 18.23, 29.35], [1.22, 19.46, 26.66], [3.04, 0.62, 25.37], [3.04, 18.4, 24.07], [1.2, 19.6, 21.43], [3.04, 0.78, 20.16], [3.01, 18.48, 18.79], [3.04, 15.95, 31.93], [1.22, 17.09, 30.63], [1.22, 14.9, 29.35], [3.04, 16.13, 26.66], [1.22, 17.27, 25.37], [1.22, 15.07, 24.07], [3.07, 16.29, 21.49], [1.22, 17.38, 20.18], [1.24, 15.04, 18.86]], "largest_force_eV_per_A": 0.062}, "notes_on_the_results": {"warnings": ["PtSe₂ has few states at its Fermi level, which its faces, strain or doping can therefore move, and it's calculated without spin–orbit coupling. On this k-mesh its slab shows a gap of 0.26 eV, within which that level is unsure, and the standard errors allow half of it.", "The calculated cell of PtSe₂ differs in shape from its measured one by over 5%, so the fit and the strains may not be the real crystal's."]}, "run_times": ["structure search with the learned potential PET-MAD and D3 (114 atoms): 134 s on 16 vCPUs (Intel Xeon).", "r²SCAN+rVV10 relaxation of a slab in our DFT code, 3 runs (54 to 114 atoms): 59 to 1,961 s each on 16 vCPUs (AMD EPYC, Intel Xeon).", "r²SCAN+rVV10 single point of a slab in our DFT code (114 atoms): 519 s on 60 vCPUs (Intel Xeon).", "r²SCAN+rVV10 single point of a slab in our DFT code, 2 runs (54 to 60 atoms): 85 to 111 s each on 16 vCPUs (AMD EPYC)."]}